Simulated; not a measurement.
{"formula": "SrCaMg2Ag4", "space_group": "R-3m", "property": "electric field gradients and quadrupole couplings", "method": {"name": "r²SCAN", "program": "dft", "known_error": "In our tests on 74 crystals, 83 quadrupole couplings of various elements lay typically 10% from the measured ones, and within 25% four times in five, though small ones can be far off."}, "notes": ["The gradients are for atoms at rest. Vzz is the tensor's principal value of largest size. A coupling is the size of eQVzz/h, for the isotope's tabulated quadrupole moment Q (Stone, IAEA, INDC(NDS)-0833, 2021). A site's number counts its element's sites in the structure's order."], "caution": "Some of these results are doubtful; see the notes after them.", "structure": {"cell": {"a": 4.746, "c": 30.392}, "sites": [["Sr", "3a", 0, 0, 0], ["Ca", "3b", 0, 0, 0.5], ["Mg", "6c", 0, 0, 0.2444], ["Ag", "6c", 0, 0, 0.1066], ["Ag", "6c", 0, 0, 0.4013]], "relaxed_in": "r²SCAN", "starting_structure": "a calculated one from the Alexandria database"}, "values": {"sites": {"Sr": {"Vzz_1e21_V_per_m2": -4.01, "asymmetry": 0.0, "isotope": "87Sr", "quadrupole_coupling_size_MHz": 29.6, "highest_NQR_line_MHz": 4.93}, "Ca": {"Vzz_1e21_V_per_m2": -1.59, "asymmetry": 0.0, "isotope": "43Ca", "quadrupole_coupling_size_MHz": 1.57, "highest_NQR_line_MHz": 0.337}, "Mg": {"Vzz_1e21_V_per_m2": 2.14, "asymmetry": 0.0, "Vzz_axis": "along c", "isotope": "25Mg", "quadrupole_coupling_size_MHz": 10.3, "highest_NQR_line_MHz": 3.09}, "Ag1": {"Vzz_1e21_V_per_m2": 6.58, "asymmetry": 0.0}, "Ag2": {"Vzz_1e21_V_per_m2": 8.56, "asymmetry": 0.0}}}, "ground_state": {"method": "r²SCAN", "program": "dft", "energy_above_hull_meV_per_atom": 35, "magnetic_order": "none"}, "notes_on_the_results": {"notes": ["At Sr, Ca, Ag1 and Ag2, a coarser mesh of k-points may change the gradient by up to a quarter, or by 0.04 × 10²¹ V/m² where it is small."]}, "run_times": {"this_property": ["r²SCAN single point with electric field gradients, 2 runs (8 atoms): 13 s (1,323 k-points) and 16 s (2,646 k-points) on 16 vCPUs (AMD EPYC)."]}}